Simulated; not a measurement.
{"formula": "Na3VO3Se", "space_group": "R3c", "property": "electric field gradients and quadrupole couplings", "method": {"name": "r²SCAN", "program": "dft", "known_error": "In our tests on 74 crystals, 83 quadrupole couplings of various elements lay typically 10% from the measured ones, and within 25% four times in five, though small ones can be far off."}, "notes": ["The gradients are for atoms at rest. Vzz is the tensor's principal value of largest size. A coupling is the size of eQVzz/h, for the isotope's tabulated quadrupole moment Q (Stone, IAEA, INDC(NDS)-0833, 2021).", "The remaining notes are on the crystal's structure and ground state.", "In a chromate or an alkali metal's vanadate, the gap in r²SCAN can be too wide, as four were by 15 to 23% in our tests."], "caution": "Some of these results are doubtful; see the notes after them.", "values": {"sites": {"Na": {"Vzz_1e21_V_per_m2": -0.95, "asymmetry": 0.09, "Vzz_axis": "at 15° to its shortest bond (to O)", "isotope": "23Na", "quadrupole_coupling_size_MHz": 2.39, "highest_NQR_line_MHz": 1.2}, "V": {"Vzz_1e21_V_per_m2": 6.54, "asymmetry": 0.0, "isotope": "51V", "quadrupole_coupling_size_MHz": 8.22, "highest_NQR_line_MHz": 1.76}, "O": {"Vzz_1e21_V_per_m2": -1.61, "asymmetry": 0.96, "isotope": "17O", "quadrupole_coupling_size_MHz": 0.997, "highest_NQR_line_MHz": 0.266}, "Se": {"Vzz_1e21_V_per_m2": 12.4, "asymmetry": 0.0}}}, "structure": {"cell": {"a": 8.665, "c": 12.248}, "sites": [["Na", "18b", 0.0025, 0.3187, 0], ["V", "6a", 0, 0, 0.2866], ["O", "18b", 0.147, 0.4809, 0.4944], ["Se", "6a", 0, 0, 0.0936]], "relaxed_in": "r²SCAN", "starting_structure": "a calculated one, made by putting other elements into a structure from the Materials Project or the Crystallography Open Database and relaxing it with the learned potential PET-OMat"}, "ground_state": {"method": "r²SCAN", "program": "dft", "energy_above_hull_meV_per_atom": 0, "magnetic_order": "none"}, "notes_on_the_results": {"notes": ["Among the atoms of Na, Vzz lies along 6 different directions.", "Where the asymmetry is near 1, Vzz's sign and axis say little."]}, "run_times": {"this_property": ["r²SCAN single point with electric field gradients (16 atoms, 175 k-points): 32 s on 4 vCPUs (Intel Xeon)."]}}